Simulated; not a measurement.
{"formula": "HgZn3O4", "space_group": "Pmn2_1", "property": "effective masses", "method": {"name": "r²SCAN without spin–orbit coupling or phonons, as the bare bands' conductivity masses, averaged over each edge's carriers at 300 K", "program": "The DFT code and BoltzTraP2 26.3.1"}, "notes": ["A carrier's mass is the harmonic mean over directions.", "The distance to the next band is the least at one k-point, among the states within 0.1 eV of the edge.", "A density-of-states mass gives the effective density of states at 300 K, and can lie under the conductivity mass where a band isn't parabolic.", "The remaining notes are on the crystal's structure and ground state.", "The ground state's two gaps alone don't show whether spin–orbit coupling has inverted the bands.", "The gap of an oxide of Zn, Cd, In or tetravalent Sn in r²SCAN is often half the real one."], "caution": "Some of these results are doubtful; see the notes after them.", "structure": {"cell": {"a": 6.678, "b": 5.775, "c": 5.414}, "sites": [["Hg", "2a", 0, 0.164, 0], ["Zn", "2a", 0, 0.8217, 0.4975], ["Zn", "4b", 0.2487, 0.336, 0.4953], ["O", "2a", 0, 0.1571, 0.423], ["O", "2a", 0, 0.7935, 0.8606], ["O", "4b", 0.2266, 0.6502, 0.3573]], "relaxed_in": "r²SCAN", "starting_structure": "a calculated one from the Alexandria database"}, "values": {"electron_mass_mₑ": 0.073, "electron_masses_by_direction_mₑ": {"along a": 0.06, "along b": 0.073, "along c": 0.095}, "electron_density_of_states_mass_mₑ": 0.059, "effective_density_of_conduction_states_at_300_K_per_cm3": 3.6e+17, "conduction_bottom_at": "Γ", "distance_to_the_next_conduction_band_eV": 2.89, "hole_mass_mₑ": 1.6, "hole_masses_by_direction_mₑ": {"along a": 1.1, "along b": 1.7, "along c": 2.6}, "hole_density_of_states_mass_mₑ": 2.0, "effective_density_of_valence_states_at_300_K_per_cm3": 7.2e+19, "valence_top_at": "Γ", "distance_to_the_next_valence_band_eV": 0.0}, "ground_state": {"method": "r²SCAN", "program": "dft", "energy_above_hull_meV_per_atom": 54, "magnetic_order": "none"}, "notes_on_the_results": {"notes": ["The gap of these bands, 0.11 eV, is well under HSE06's with spin–orbit coupling, 1.22, so a light band's mass is probably too light."], "on_the_method": {"known_error": "These bands' gap is far from HSE06's, which our tests don't cover, and a light band's mass can then be off by a factor of two or more."}}, "run_times": {"this_property": ["r²SCAN single point with band energies, 6 runs (16 atoms, 120 k-points): from 22 s (bands at 52 k-points) to 81 s (bands at 320 k-points) on 16 vCPUs (AMD EPYC), summing to 4.6 min.", "BoltzTraP2, band interpolation and Boltzmann transport (16 atoms, 5 bands, 303 irreducible k-points): 16 s on 4 vCPUs (AMD EPYC).", "Together these used 75 vCPU-minutes."]}}